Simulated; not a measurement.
{"formula": "CsNiPdF6", "space_group": "C2", "property": "band gap", "method": {"name": "HSE06, without phonons or spin–orbit coupling", "program": "dft", "known_error": "In our tests on 44 magnetic insulators of 3d metals, HSE06 missed the measured gap, mostly an edge of absorption, by 0.7 eV on average, and was usually too wide."}, "notes": ["The least direct gap is taken within one spin.", "Excitations within a partly filled d shell can absorb light far below this gap.", "Coordinates of k are in the reciprocal axes of the conventional cell.", "The remaining notes are on the crystal's structure and ground state.", "r²SCAN+U can choose the wrong magnetic order, or give one to a crystal that really has none."], "caution": "The crystal's structure or ground state is in some doubt; see the notes after the results.", "structure": {"cell": {"a": 5.424, "b": 9.185, "c": 6.628, "beta": 90.75}, "sites": [["Cs", "2a", 0, 0, 0], ["Ni", "2b", 0, 0.6653, 0.5], ["Pd", "2b", 0, 0.3296, 0.5], ["F", "4c", 0.1366, 0.4914, 0.6606], ["F", "4c", 0.1691, 0.8034, 0.6806], ["F", "4c", 0.179, 0.1796, 0.6577]], "relaxed_in": "r²SCAN+U (U = 2.4 eV on Ni)", "starting_structure": "a calculated one from the Alexandria database"}, "values": {"band_gap_eV": 2.83, "gap_type": "indirect", "valence_top_at": "Γ", "conduction_bottom_at": "zone-boundary point k = (0, 1, 0.5)", "least_direct_gap_eV": 2.86, "least_direct_gap_at": "zone-boundary point k = (0, 1, 0.5)", "sizes_of_the_largest_moments_within_atomic_spheres_μB": {"Ni": 1.75, "Pd": 0.62, "F": 0.15}}, "ground_state": {"method": "r²SCAN+U", "program": "dft", "energy_above_hull_meV_per_atom": 74, "band_gap_eV": 1.09, "magnetic_order": "ferromagnetic", "kind_of_order_is_decided_in_this_method": false}, "notes_on_the_results": {"notes": ["Both edges belong to the majority spin.", "The remaining notes are on the crystal's structure and ground state.", "The magnetic order is undecided, since the lowest states are too close to rank with confidence."]}, "run_times": {"this_property": ["HSE06 single point with band energies (9 atoms, 48 k-points, bands at 4 k-points, spin-polarised): 20 s on 16 vCPUs (AMD EPYC)."]}}